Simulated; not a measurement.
{"formula": "Ca2MgSnN", "space_group": "P4/mmm", "property": "optical response and colour of a metal", "method": {"name": "r²SCAN", "program": "dft", "known_error": "In our tests on 21 metals, its reflectance near 633 nm missed the measured one by 4 percentage points in the median, but by 19 to 28 in copper, TiN and AuAl₂, and in an earlier test by 38 in VN."}, "notes": ["The spectrum is that of independent particles, without local fields or spin–orbit coupling. The free electrons' damping isn't calculated, but taken as 0.1 eV. The transitions between bands are smeared by 0.1 eV, and their lifetimes, which would smooth peaks and dips, are left out.", "A reflectance is a flat surface's at normal incidence, and the colour is that of its mirror reflection in daylight. They and ε are means over polarisations. The film is free-standing and has that mean ε, and the sunlight is AM1.5G. The sphere is far smaller than the wavelength, and a value for a range is a mean over photon energy. The dip is the lowest clear local minimum from 390 to 750 nm, and its place is only rough.", "The lowest plasmon is taken as the first energy at which ε₁ rises through zero with an ε₂ under 2, or under 5 if that zero is sharp. The strongest peak of energy loss can lie far higher."], "structure": {"cell": {"a": 5.035, "c": 4.16}, "sites": [["Ca", "2e", 0, 0.5, 0.5], ["Mg", "1a", 0, 0, 0], ["Sn", "1c", 0.5, 0.5, 0], ["N", "1b", 0, 0, 0.5]], "relaxed_in": "r²SCAN", "starting_structure": "a calculated one from the Alexandria database"}, "values": {"unscreened_plasma_energy_of_free_electrons_eV": 3.4, "least_unscreened_plasma_energy_over_polarisations_eV": 2.23, "polarisation_of_plasmon_and_onset": "along c", "lowest_plasmon_eV": 2.01, "interband_onset_eV": null, "width_of_clear_window_above_plasmon_eV": 0.0, "reflectance_percent": {"450 nm": 36, "550 nm": 29, "633 nm": 30, "650 nm": 33}, "permittivity_at_633_nm": {"ε1": 7.7, "ε2": 3.0}, "dip_in_reflectance": {"wavelength_nm": 590, "reflectance_percent": 27}, "interband_ε2": {"0.5 eV": 13, "0.75 eV": 11, "1 eV": 7.0, "1.25 eV": 3.8, "1.5 eV": 1.9, "2 eV": 3.1, "3 eV": 14, "5 eV": 5.9}, "colour_CIELAB": {"L*": 61, "a*": 4, "b*": -10, "C*": 10}, "sunlight_absorbed_by_an_opaque_piece_percent": 59, "daylight_through_a_10_nm_film_percent": 53, "width_of_hyperbolic_range_eV": 0.54, "absorption_of_a_small_sphere_in_water_um2_per_um3": {"400 to 700 nm": 12, "700 to 1350 nm": 12}, "mean_interband_ε2_from_800_to_2500_nm": 7.2}, "ground_state": {"method": "r²SCAN", "program": "dft", "energy_above_hull_meV_per_atom": 81, "magnetic_order": "none"}, "notes_on_the_results": {"notes": ["The free electrons' plasma energy is 3.40 eV (2.2 across c and 5.0 along c). The plasmon is given for light polarised along c, where the crystal conducts best. With the transitions between bands, the lowest plasmon lies at 2.01 eV, where that polarisation's ε₁ rises through zero and ε₂, with the free electrons' part, is 1.8. By axis, the lowest plasmons are: 7.57 eV (a zero at 0.50 eV is too damped) across c and 2.01 eV along c.", "Up to 8 eV, the mean ε₂ of the transitions between bands has local peaks of 13 at 0.6 eV, 14 at 3.0 eV, 9.9 at 4.6 eV and 3.8 at 7.0 eV. For light polarised along c, the ε₂ of the transitions between bands is already over 1 at 0.3 eV, the lowest energy that is looked at, so no onset is given. It is over 1 at the plasmon, so no clear window, in which it would stay under 1, opens there.", "At 633 nm, by axis, ε is 12 + 3.7i across c and −0.57 + 1.8i along c. Depending on the polarisation, it reflects 32% across c and 28% along c, a contrast of 3 points by the unrounded values.", "Between 0.5 and 5 eV, a small sphere of it in water absorbs with its most prominent peak at 1.72 eV, where its cross-section for each volume is 32 μm² per μm³ and ε is −3.4 + 2.0i for the polarisation that absorbs most. By 5 eV that cross-section has risen further, to 89. The sphere's plasmon needs ε₁ near −3.5 and a small ε₂.", "From 1.30 eV to 1.84 eV the crystal is hyperbolic: ε₁ is negative for one polarisation and positive for another, and in both larger in size than ε₂. The loss matters least at 1.46 eV, where ε is 5.9 + 2.2i across c and −7.9 + 2.9i along c. Its lower end is set by the positive ε₁, and just beyond it ε is 3.6 + 3.7i across c. Its upper end is set by the negative ε₁, and just beyond it ε is −1.8 + 1.9i along c."]}, "run_times": {"this_property": ["r²SCAN single point with independent-particle optics (5 atoms, 588 k-points, 294-point k-mesh for the optics, 66 bands, k·p interpolation between the k-points): 37 s on 4 vCPUs (AMD EPYC)."]}}